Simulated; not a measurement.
{"material": "amorphous Zr₇₄Hf₂₀Si₆ oxide", "nominal_atomic_percent": {"Hf": 6.67, "O": 66.67, "Si": 2.0, "Zr": 24.67}, "how_its_cells_were_made": "The learned potential PET-MAD-S 1.6 cooled 6 melts of about 102 atoms (starting temperature 3700 to 4100 K) at 81 to 260 K/ps, with its pressure corrected to DFT's, to 45% of their starting temperature, and then to 300 K in a few ps. VASP, in r²SCAN+rVV10 without spin, then relaxed each glass's atoms and volume at 0 K. Springs kept the hot anions from pairing. So fast a quench leaves more disorder than a real glass has, and the composition may really crystallise or unmix.", "cells": 6, "density": {"method": "The volume that VASP's r²SCAN+rVV10 gave after the learned potential's quench.", "known_error": "It was 4% from the measured density (root mean square) in 45 oxide glasses and dense films.", "g_per_cm3": 6.13}, "thermal_conductivity": {"method": "Calculated by the harmonic theory of Allen and Feldman, in r²SCAN+rVV10 without spin, by our plane-wave PAW DFT code. That relaxed each cell's atoms again at its volume, to 0.003 eV/Å, and found its force constants by perturbation theory, at 500 eV and Γ. They were interpolated to 4×4×4 wavevectors, with the long-ranged forces of the Born charges. A mode's diffusivity sums its couplings to the others by the heat flux, and we gave that sum's delta function a Gaussian's standard deviation of 1.1 to 1.2 meV, which is four spacings of the lower half of the modes. The modes have Bose–Einstein statistics, and the structure is frozen at every temperature. Anharmonicity, the long free paths of sound waves, any electrons' heat and a film's interfaces are left out.", "known_error": "It usually reads low, and it failed its check on films. For about 55 bulk oxide glasses at room temperature, it gave a median 0.8 of the measured value, and 0.65 to 1.1 for eight in ten. About a quarter of those were measured as diffusivities, which we multiplied by our own heat capacities. For 19 oxide and nitride films the median was 0.8 too, but that range was 0.5 to 1.6, and it predicted the changes between one laboratory's films no better than assuming none. In–Zn and In–Ga–Zn oxides read 0.45 to 0.75, and no oxide of Hf or Zr could be checked. Other temperatures are nearly unchecked, and the cold values can be much lower still, as Si₃N₄'s was at 100 K.", "numerical_tests": "In tests on three to fourteen oxide cells each, other k-points, a higher cutoff or HSE06 moved the value at 300 K by under 2%. Twice the atoms moved Al₂O₃'s by 2%, and SiO₂'s by −1 ± 8%. VASP's force constants, with our own sum, agreed within 3% in two cells.", "at_300_k_w_per_m_k": 0.94, "its_standard_error_over_the_cells": 0.01, "by_cell_at_300_k_w_per_m_k": {"1": 0.922, "2": 0.915, "3": 0.942, "4": 0.963, "5": 0.921, "6": 0.978}, "thermal_diffusivity_at_300_k_mm2_per_s": 0.376, "by_temperature_w_per_m_k": {"100 K": 0.447, "150 K": 0.637, "200 K": 0.775, "250 K": 0.872, "300 K": 0.94, "400 K": 1.02, "500 K": 1.07, "600 K": 1.1}}, "minimum_thermal_conductivity": {"method": "Cahill and Pohl's formula, for comparison, with the speeds of sound from Voigt's averages of VASP's r²SCAN+rVV10 elastic constants. For those a learned potential proposed how the ions follow a strain.", "known_error": "For about 75 oxides and nitrides, the value at 300 K was a median 1.0 times the measured one, and 0.7 to 1.6 for eight in ten. Such cells' Young's moduli average about a fifth under the measured ones, so the speeds are probably a tenth low.", "longitudinal_and_transverse_speeds_km_per_s": [5.55, 2.92], "at_300_k_w_per_m_k": 1.0, "at_high_temperature_w_per_m_k": 1.2}, "thermodynamics": {"method": "Our harmonic sums over the same r²SCAN+rVV10 modes of our DFT code, at constant volume.", "known_error": "They weren't checked against measurements. They leave out anharmonicity, expansion, the glass transition and the configurational entropy.", "heat_capacity_j_per_g_k": {"100 K": 0.158, "150 K": 0.248, "200 K": 0.318, "250 K": 0.37, "300 K": 0.408, "400 K": 0.457, "500 K": 0.485, "600 K": 0.502}, "vibrational_entropy_at_300_k_j_per_k_and_mole_of_atoms": 18.7, "zero_point_energy_mev_per_atom": 70.3}, "vibrations": {"method": "Our sums over the same harmonic r²SCAN+rVV10 modes and Allen–Feldman diffusivities of our DFT code, with the cells pooled. A participation ratio is 1 where all atoms share a mode's energy equally.", "known_error": "They weren't checked against measurements. In four cells of various glasses, VASP's wavenumbers agreed within about 5 cm⁻¹ (root mean square). So small a cell describes the lowest band poorly, and overstates a localised mode's participation ratio.", "columns": ["per cent of the modes", "their mean diffusivity in mm²/s", "per cent of the conductivity at 300 K", "their mean participation ratio at Γ", "per cent of the infrared intensity at Γ, by the Born charges of every cell"], "by_wavenumber_per_cm": {"0 to 100": [6.9, 0.668, 16.3, 0.23, 0.8], "100 to 200": [17.3, 0.453, 26.7, 0.32, 4.8], "200 to 300": [17.6, 0.354, 19.7, 0.42, 18.7], "300 to 400": [15.4, 0.32, 14.0, 0.41, 27.8], "400 to 500": [15.1, 0.311, 11.5, 0.37, 24.5], "500 to 600": [12.1, 0.277, 7.0, 0.33, 12.0], "600 to 700": [6.7, 0.27, 3.0, 0.29, 3.8], "700 to 800": [5.4, 0.221, 1.6, 0.19, 2.6], "800 to 900": [1.6, 0.057, 0.1, 0.04, 1.7], "900 to 1000": [1.4, 0.043, 0.0, 0.03, 2.3], "1000 to 1100": [0.4, 0.076, 0.0, 0.02, 1.1]}}, "dielectric_response": {"method": "Perturbation theory in r²SCAN+rVV10 by our DFT code, on a shifted 2×2×2 mesh, with the ions' part from the harmonic modes at Γ. One soft mode can dominate that part in a cell, so these are medians over every cell.", "known_error": "These weren't themselves checked against measurements. In 356 oxide cells both constants were a median 2% above those of a method in VASP, whose static constant erred by about 25% against measured oxides. That one was 1.6 to 1.8 times too high for five of nine films with much La or Zr, and only 0.4 to 0.6 of the four highest measured constants, those of Nb₂O₅, SrTa₂O₆, LaLuO₃ and a bismuth borate.", "electronic_dielectric_constant": 4.51, "static_dielectric_constant": 21.4, "mean_born_charges_e": {"Hf": 5.04, "O": -2.51, "Si": 3.63, "Zr": 5.12}}, "notes_on_the_results": {"remarks": ["2 of the 6 melts showed Bragg peaks at first, and ended amorphous only when cooled again, faster."]}, "run_times": ["r²SCAN+rVV10 relaxation, perturbation theory with a field and Allen–Feldman sums in our DFT code, 6 runs (99 to 102 atoms): 519 to 720 s each on 16 vCPUs (AMD EPYC)."]}